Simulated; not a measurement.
{"formula": "NaCu2AmF8", "space_group": "I422", "property": "band gap", "method": {"name": "HSE06, without phonons or spin–orbit coupling", "program": "our DFT code", "known_error": "We have no test on such magnets, and in our tests on four magnetic dioxides of actinides HSE06 missed the measured gap by 0.3 eV on average."}, "notes": ["The least direct gap is taken within one spin.", "With americium this gap may depend on the code: in our one test, of its diiodide, VASP's was 0.4 eV narrower than our DFT code's.", "HSE06's band edges were sought on its k-mesh, at points where the ground state's bands lie at or near their edges, and where its own levels pointed to a narrower gap. So a place that symmetry doesn't fix is usually taken from those bands, and is only rough.", "Excitations within a partly filled d shell can absorb light far below this gap.", "HSE06 with spin–orbit coupling isn't set up here for magnets.", "Spin–orbit coupling, which is left out, splits a partly filled f shell, and may change this gap markedly.", "Coordinates of k are in the reciprocal axes of the conventional cell.", "The remaining notes are on the crystal's structure and ground state.", "Nearly all the compounds of Am from which the hull is built are copies of like elements' compounds, so a missing competing phase is likelier than usual.", "A partly filled 5f shell has several states in r²SCAN, and a calculation can end in one that is up to 0.1 eV per atom above the lowest, with another gap and another ranking of the magnetic orders. In our tests against measurement, r²SCAN bound trivalent americium too weakly, by about 0.8 eV for each Am atom, and tetravalent by 0.4. So it can make americium divalent where it really isn't.", "The ground state's moments on americium are the spins alone, without the orbital moments that spin–orbit coupling brings. In trivalent americium, the usual kind, the orbital moment cancels the spin, so americium may really have no moment.", "r²SCAN puts the filled 5f levels of americium too high and the empty ones too low, so the real gap may be much wider than r²SCAN's, as it was by 1.5 to 2 eV in our tests of three dioxides.", "The ground state's two gaps alone don't show whether spin–orbit coupling has inverted the bands.", "r²SCAN can choose the wrong magnetic order, or give one to a crystal that really has none."], "values": {"band_gap_eV": 3.25, "gap_type": "indirect, but nearly direct", "valence_top_at": "near k = (0.2, 0, 1)", "conduction_bottom_at": "zone-boundary point k = (0.5, 0.5, 0)", "least_direct_gap_eV": 3.27, "least_direct_gap_at": "zone-boundary point k = (0.5, 0.5, 0)", "band_gap_with_spin_orbit_eV": null}, "structure": {"cell": {"a": 5.429, "c": 10.436}, "sites": [["Na", "2a", 0, 0, 0], ["Cu", "4d", 0, 0.5, 0.25], ["Am", "2b", 0, 0, 0.5], ["F", "16k", 0.1751, 0.3176, 0.624]], "relaxed_in": "r²SCAN", "starting_structure": "a calculated one, made by putting other elements into a structure from the Materials Project or the Crystallography Open Database, with its cell estimated from like compounds, by learned potentials and a fit to DFT's volumes"}, "ground_state": {"method": "r²SCAN", "program": "our DFT code", "energy_above_hull_meV_per_atom": 0, "band_gap_eV": 0.54, "band_gap_with_spin_orbit_eV": 0.16, "magnetic_order": "ferrimagnetic"}, "notes_on_the_results": {"notes": ["Both edges belong to the majority spin."]}, "run_times": {"this_property": ["Our DFT code, HSE06 single point with band energies, 2 runs (12 atoms, 75 k-points, bands at 5 k-points, spin-polarised): 83 s to 3.7 min each on 16 vCPUs.", "Our DFT code, PBEsol+U single point, 2 runs (12 atoms, 16 k-points, spin-polarised): 13 to 19 s each on 4 vCPUs (Intel Xeon).", "Our DFT code, PBEsol+U search for the lowest filling of the orbitals (12 atoms, 16 k-points, spin-polarised, light settings): 40 s on 4 vCPUs (Intel Xeon).", "Together these used 86 vCPU-minutes."]}}